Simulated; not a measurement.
{"formula": "MgMoO4", "space_group": "P2/c", "property": "the electronic and static permittivities, Born charges and optical vibrations at Γ", "method": {"name": "the dielectric response, starting from the crystal as relaxed in PBE0", "program": "our DFT code", "run_in": "PBE0", "as_run": ["Our DFT code calculated the response to a field and the vibrations at Γ by perturbation theory in PBE0, for the relaxed crystal. The force constants come from a coarser k-mesh than usual, and are corrected by the change that r²SCAN shows between the two."], "by_quantity": ["birefringence: PBE0, of the electrons alone, at long wavelengths; in size", "refractive index: PBE0, of the electrons alone, at long wavelengths"], "in_general": "Perturbation theory gives the electronic permittivity and, except in most magnets, the Born charges. Where it can't take the ground state's functional, another stands in. Harmonic vibrations give the ions' part. Against measurements, r²SCAN's electronic permittivity was typically 5% off (HSE06's 2%), at worst 31% high or 66% low, and the top frequency 3%. Across 120 crystals, r²SCAN's static permittivity was typically 4% off below 20, and 21% above. Our DFT code gives the electrons' response and force constants. A repeat uses VASP. Our own scripts take slopes where runs give only forces or Berry phases, impose symmetry and sum rules, find the modes, and apply Gonze and Lee's formulas.", "caveats": ["This is the dense wolframite form. The usual form is in C2/m, and is calculated apart."]}, "notes": ["Our DFT code calculated the response to a field and the vibrations at Γ by perturbation theory in PBE0, for the relaxed crystal. The force constants come from a coarser k-mesh than usual, and are corrected by the change that r²SCAN shows between the two."], "structure": {"cell": {"a": 4.69, "b": 5.699, "c": 4.871, "beta": 90.14}, "sites": [["Mg", "2e", 0, 0.1801, 0.25], ["Mo", "2f", 0.5, 0.6888, 0.25], ["O", "4g", 0.2456, 0.1239, 0.599], ["O", "4g", 0.2854, 0.3934, 0.0576]], "relaxed_in": "PBE0", "starting_structure": "a calculated one from the Materials Cloud three-dimensional crystals database, as copied in the data set Massive Atomic Diversity"}, "values": {"electronic_permittivity": 4.15, "static_permittivity": 14.7, "refractive_index": 2.037, "birefringence": 0.218, "lowest_optical_vibration_at_Γ_in_cm⁻¹": 105, "highest_vibration_at_Γ_without_the_longitudinal_shift_in_cm⁻¹": 934, "highest_vibration_at_Γ_with_the_longitudinal_shift_in_cm⁻¹": 957}, "notes_on_the_results": {"notes": ["Electronic permittivity ε∞, with the ions held: 3.97 along b, and from 3.79 to 4.69 in the plane of a and c, with a mean of 4.15. Well below the gap and above the vibrations, the mean gives a refractive index of 2.037, and the birefringence is 0.218.", "Born charges in e, as means over directions: Mg +2.69 (principal values +2.41, +2.45 and +3.21), Mo +5.72 (principal values +4.49, +5.40 and +7.28), O1 −2.03 (principal values −3.87, −1.23 and −0.99), O2 −2.18 (principal values −3.78, −1.79 and −0.96).", "Static permittivity, with the ions free and the cell held: 11.5 along b, and from 13.1 to 19.6 in the plane of a and c, with a mean of 14.7. Of the 10.6 that the ions add to the mean, 2.95 comes from the vibration at 248 cm⁻¹ (kinetic energy 79% O and 15% Mo), 1.27 from that at 177 cm⁻¹ (73% O and 23% Mg) and 1.21 from that at 590 cm⁻¹ (82% O and 18% Mo). The polar vibrations' mean frequency, weighted by what each adds and taken over inverse squares, is 277 cm⁻¹.", "Optical vibrations at Γ, without the longitudinal shift, run from 105 to 934 cm⁻¹, and number 33. The lowest one's kinetic energy is 77% Mo and 17% O, and the highest one's 92% O. With the field that a long polar wave brings, the highest frequency in any direction is 957 cm⁻¹, and that vibration's kinetic energy is 79% O and 20% Mo."]}, "run_times": {"this_calculation": ["Our DFT code, PBE0 DFPT Γ-point phonons with their ground state (12 atoms, 36 k-points): 6.0 min on 16 vCPUs (AMD EPYC).", "Our DFT code, r²SCAN DFPT Γ-point phonons with their ground state, 2 runs (12 atoms): 6 s (36 k-points) and 10 s (72 k-points) on 16 vCPUs (AMD EPYC).", "Our DFT code, PBE0 single point (12 atoms, 3×3×3 k-mesh): 7 s on 16 vCPUs (AMD EPYC).", "Our DFT code, PBE0 DFPT permittivity and Born charges with their ground state, 2 runs (12 atoms): 73 s (3×3×3 k-mesh) and 5.2 min (72 k-points) on 16 vCPUs.", "Together these used 3.4 vCPU-hours."]}}